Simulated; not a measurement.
{"formula": "LaY5N6", "space_group": "C2/m", "property": "large polarons", "method": {"name": "r²SCAN, by Fröhlich's model and Feynman's solution of it, from the band masses, the Born charges and the vibrations at Γ", "program": "dft", "known_error": "In our tests on six simple semiconductors and halides, the electrons' coupling lay within 20% of the value that follows from measurements in five (listed by Devreese, arXiv:cond-mat/0004497) and was half of it in CuCl (whose measured phonon we took from memory), and holes, edges of d or f bands and compounds of Pb, Bi or Po weren't tested."}, "notes": ["Masses are in electron masses, at the polar phonons' energy from each band edge, and α is the Fröhlich coupling. The model leaves out short-range forces, which can trap a carrier whatever its α.", "Here k is in the reciprocal vectors of the cell that is given."], "caution": "Some of these results are doubtful; see the notes after them.", "values": {"electron_frohlich_coupling": null, "electron_polaron_binding_meV": null, "electron_polaron_mass_m_e": null, "hole_frohlich_coupling": 1.13, "hole_polaron_binding_meV": 72, "hole_polaron_mass_m_e": 0.76, "mean_longitudinal_polar_phonon_meV": 63}, "structure": {"cell": {"a": 6.088, "b": 10.545, "c": 6.08, "beta": 109.48}, "sites": [["La", "2a", 0, 0, 0], ["Y", "2d", 0, 0.5, 0.5], ["Y", "4g", 0, 0.3336, 0], ["Y", "4h", 0, 0.1687, 0.5], ["N", "4i", 0.2591, 0, 0.7449], ["N", "8j", 0.243, 0.328, 0.7453]], "relaxed_in": "r²SCAN", "starting_structure": "a calculated one from the Alexandria database"}, "ground_state": {"method": "r²SCAN", "program": "dft", "energy_above_hull_meV_per_atom": 35, "magnetic_order": "none"}, "notes_on_the_results": {"notes": ["ε∞ is 10.06 and ε₀ is 272, and 1/ε∞ − 1/ε₀, as a mean over directions, is 0.0955. The longitudinal polar modes that screen most lie between 57 and 67 meV.", "Electrons, at the zone-boundary point k = (0, 1, 0): the conductivity mass is 0.23, and α uses ⟨√m⟩² = 0.27. Summed over the polar modes, α is 0.73, and with a mean phonon of 63 meV the length √(ħ/2mω) is 15.1 Å. The polaron is bound by 46.1 meV, and its mass is 0.27. With the band's anisotropy, the coupling is taken to add to the polaron's mass as α = 0.88 would in a round band. By direction and band, the masses run from about 0.16 to 1.1 or more, so one mass stands for them only roughly. None of these numbers for the electrons counts as a value, since in r²SCAN another valley at the zone-boundary point k = (0.5, 0.5, −0.5), or a flat stretch of the band, lies within 0.05 eV of their edge, and the model leaves that out.", "Holes, at Γ: the conductivity mass is 0.61, and α uses ⟨√m⟩² = 0.64, over 3 bands. Summed over the polar modes, α is 1.13, and with a mean phonon of 63 meV the length √(ħ/2mω) is 9.7 Å. The polaron is bound by 71.9 meV, and its mass is 0.76. By direction and band, the masses run from about 0.19 to 1.4 or more, so one mass stands for them only roughly. Another valley at the zone-boundary point k = (0.5, 0.5, −0.5), 0.12 eV further from the gap, is left out.", "With so narrow a calculated gap, ε∞ and a light band's mass can be far off, and the polarons' values with them.", "The remaining notes are on the crystal's structure and ground state.", "At its size, the gap in r²SCAN is typically 20 to 40% too narrow, by our tests, and can be under half the real one."]}, "run_times": {"this_property": ["r²SCAN DFPT Γ-point phonons, permittivity and Born charges with their ground state (12 atoms, 6×6×6 k-mesh, further k-points of its own for the field's response): 2.4 min on 16 vCPUs (Intel Xeon).", "r²SCAN DFPT Γ-point phonons with their ground state (12 atoms, 840 k-points): 76 min on 16 vCPUs (Intel Xeon).", "r²SCAN single point with band energies, 2 runs (12 atoms, 5×5×5 k-mesh, bands at 105 k-points): 8 to 9 s each on 16 vCPUs (Intel Xeon).", "r²SCAN single point with band energies, 6 runs (12 atoms, 5×5×5 k-mesh): from 10 s (bands at 2 k-points) to 13 s (bands at 22 k-points) on 4 vCPUs (Intel Xeon), summing to 69 s.", "Together these used 21 vCPU-hours."]}}